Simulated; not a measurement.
{"formula": "Rb2SrP2O7", "space_group": "C2/c", "property": "Bader charges", "method": {"name": "r²SCAN, with Bader's analysis of the density", "program": "our DFT code", "known_error": "In our tests on over 100 crystals, our DFT code's and VASP's mean charges of an element differed by 0.01 e in the median, and by about 0.3 e at most, in perchlorates, where our DFT code's match a calculation with all the electrons."}, "notes": ["A Bader charge is not an oxidation state: in a salt it's usually smaller, and in an alloy it also counts how the atoms share the space.", "Our own script averages the atoms' charges, and gives any maximum of the density on a bond between two like atoms of a non-metal or metalloid to those atoms.", "The remaining notes are on the crystal's structure and ground state.", "The gap in r²SCAN is typically 20 to 30% too narrow, by our tests."], "values": {"mean_charges_e": {"Rb": 0.88, "Sr": 1.7, "P": 3.85, "O": -1.59}, "mean_basin_volumes_Å3": {"Rb": 25.5, "Sr": 17.3, "P": 2.9, "O": 17.3}}, "structure": {"cell": {"a": 10.293, "b": 5.884, "c": 13.477, "beta": 107.02}, "sites": [["Rb", "8f", 0.149, 0.2182, 0.6664], ["Sr", "4c", 0.25, 0.25, 0], ["P", "8f", 0.0268, 0.2743, 0.3648], ["O", "4e", 0, 0.1575, 0.25], ["O", "8f", 0.1007, 0.5023, 0.8643], ["O", "8f", 0.115, 0.3058, 0.1234], ["O", "8f", 0.1103, 0.0943, 0.4357]], "relaxed_in": "r²SCAN", "starting_structure": "a measured one from the Crystallography Open Database"}, "ground_state": {"method": "r²SCAN", "program": "our DFT code", "energy_above_hull_meV_per_atom": 0, "magnetic_order": "none"}, "run_times": {"this_property": ["Our DFT code, r²SCAN single point with Bader charges (24 atoms, 120 k-points): 15 s on 16 vCPUs (AMD EPYC)."]}}